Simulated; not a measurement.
{"formula": "NiPO4", "space_group": "Pna2_1", "property": "band gap", "method": {"name": "HSE06, without phonons or spin–orbit coupling", "program": "dft", "known_error": "In our tests on 44 magnetic insulators of 3d metals, HSE06 missed the measured gap, mostly an edge of absorption, by 0.7 eV on average, and was usually too wide."}, "notes": ["Whether the gap is direct is judged in the zone of the magnetic cell, which is twice as large as the crystal's primitive cell and folds its bands.", "Excitations within a partly filled d shell can absorb light far below this gap.", "The remaining notes are on the crystal's structure and ground state.", "r²SCAN+U can choose the wrong magnetic order, or give one to a crystal that really has none."], "caution": "The crystal's structure or ground state is in some doubt; see the notes after the results.", "structure": {"cell": {"a": 9.987, "b": 4.915, "c": 6.872}, "sites": [["Ni", "4a", 0.1558, 0.1768, 0], ["P", "4a", 0.093, 0.6738, 0.2532], ["O", "4a", 0.0557, 0.2582, 0.7855], ["O", "4a", 0.1112, 0.3661, 0.2219], ["O", "4a", 0.1426, 0.8158, 0.0676], ["O", "4a", 0.17, 0.7624, 0.4368]], "relaxed_in": "r²SCAN+U (U = 2.4 eV on Ni)", "starting_structure": "a calculated one from the Alexandria database"}, "values": {"band_gap_eV": 3.01, "gap_type": "direct", "least_direct_gap_eV": 3.01, "sizes_of_the_largest_moments_within_atomic_spheres_μB": {"Ni": 2.08, "O": 0.14}}, "ground_state": {"method": "r²SCAN+U", "program": "dft", "energy_above_hull_meV_per_atom": 197, "band_gap_eV": 1.66, "magnetic_order": "antiferromagnetic"}, "notes_on_the_results": {"notes": ["The remaining notes are on the crystal's structure and ground state.", "Another structure of this formula, one from the Materials Project in space group P2_1/m, lies 73 meV per atom below the crystal."]}, "run_times": {"this_property": ["HSE06 single point with band energies (48 atoms, 8 k-points, bands at 4 k-points, spin-polarised): 88 s on 32 vCPUs (Intel Xeon)."]}}